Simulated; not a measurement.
{"formula": "Fe6Co", "space_group": "C2/m", "property": "Bader charges", "method": {"name": "r²SCAN, with Bader's analysis of the density", "program": "our DFT code", "known_error": "In our tests on over 100 crystals, our DFT code's and VASP's mean charges of an element differed by 0.01 e in the median, and by about 0.3 e at most, in perchlorates, where our DFT code's match a calculation with all the electrons."}, "notes": ["Sites are numbered by element in the order of the structure's list, and are given only where an element's atoms differ by 0.05 e or more.", "A Bader charge is not an oxidation state: in a salt it's usually smaller, and in an alloy it also counts how the atoms share the space.", "Our own script averages the atoms' charges, and gives any maximum of the density on a bond between two like atoms of a non-metal or metalloid to those atoms.", "Electrons between the atoms, as in an electride, count as an atom's unless the density has a maximum there.", "The remaining notes are on the crystal's structure and ground state.", "r²SCAN puts the magnetic metals Cr, Fe and Co too low in energy beside many of their compounds, so one that has been made can seem unstable, most of all where that element is among its competing phases.", "r²SCAN can give a metal moments that are too large, or that the real one lacks, and can choose the wrong order."], "values": {"mean_charges_e": {"Fe": 0.04, "Co": -0.26}, "charges_of_unlike_sites_e": {"Fe1": -0.01, "Fe2": 0.07, "Fe3": 0.07}, "mean_basin_volumes_Å3": {"Fe": 11.5, "Co": 11.9}}, "structure": {"cell": {"a": 9.049, "b": 2.841, "c": 6.37, "beta": 97.97}, "sites": [["Fe", "4i", 0.1433, 0, 0.4308], ["Fe", "4i", 0.2898, 0, 0.8591], ["Fe", "4i", 0.429, 0, 0.282], ["Co", "2a", 0, 0, 0]], "relaxed_in": "r²SCAN", "starting_structure": "a calculated one from the Alexandria database"}, "ground_state": {"method": "r²SCAN", "program": "our DFT code", "energy_above_hull_meV_per_atom": 1, "magnetic_order": "ferromagnetic"}, "run_times": {"this_property": ["Our DFT code, r²SCAN single point with Bader charges (7 atoms, 1,152 k-points, spin-polarised): 62 s on 16 vCPUs (AMD EPYC)."]}}